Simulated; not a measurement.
{"formula": "NiRhZn4", "space_group": "C2/m", "property": "electric field gradients and quadrupole couplings", "method": {"name": "r²SCAN", "program": "our DFT code", "known_error": "In our tests on 74 crystals, 83 quadrupole couplings of various elements lay typically 10% from the measured ones, and within 25% four times in five, though small ones can be far off."}, "notes": ["The gradients are for atoms at rest. Vzz is the tensor's principal value of largest size. A coupling is the size of eQVzz/h, for the isotope's tabulated quadrupole moment Q (Stone, IAEA, INDC(NDS)-0833, 2021). A site's number counts its element's sites in the structure's order.", "The gradient at Ni is less sure than the known error says. In our repeats of gradients over 0.3 × 10²¹ V/m² that passed our other checks, our DFT code's and VASP's sizes differed by over a quarter at 17 of 48 sites of Ni and 12 of 44 of Ir, against 4% of all others."], "caution": "Some of these results are doubtful; see the notes after them.", "structure": {"cell": {"a": 8.483, "b": 3.5, "c": 5.51, "beta": 108.87}, "sites": [["Ni", "2a", 0, 0, 0], ["Rh", "2c", 0, 0, 0.5], ["Zn", "4i", 0.3374, 0, 0.1621], ["Zn", "4i", 0.3385, 0, 0.6763]], "relaxed_in": "r²SCAN", "starting_structure": "a calculated one from the Alexandria database"}, "values": {"sites": {"Ni": {"Vzz_1e21_V_per_m2": -2.67, "asymmetry": 0.62, "isotope": "61Ni", "quadrupole_coupling_size_MHz": 10.5, "highest_NQR_line_MHz": 5.56}, "Rh": {"Vzz_1e21_V_per_m2": -4.78, "asymmetry": 0.47}, "Zn1": {"Vzz_1e21_V_per_m2": 2.03, "asymmetry": 0.07, "Vzz_axis": "at 49° to its shortest bond (to Ni)", "isotope": "67Zn", "quadrupole_coupling_size_MHz": 5.98, "highest_NQR_line_MHz": 1.79}, "Zn2": {"Vzz_1e21_V_per_m2": 2.33, "asymmetry": 0.54, "Vzz_axis": "at 50° to its shortest bond (to Ni)", "isotope": "67Zn", "quadrupole_coupling_size_MHz": 6.86, "highest_NQR_line_MHz": 1.96}}}, "ground_state": {"method": "r²SCAN", "program": "our DFT code", "energy_above_hull_meV_per_atom": 72, "magnetic_order": "none"}, "notes_on_the_results": {"notes": ["At Ni and Rh, a coarser mesh of k-points may change the gradient by up to a quarter, or by 0.04 × 10²¹ V/m² where it is small."]}, "run_times": {"this_property": ["Our DFT code, r²SCAN single point with electric field gradients, 2 runs (6 atoms): 18 s (2,304 k-points) and 31 s (5,408 k-points) on 16 vCPUs (AMD EPYC)."]}}